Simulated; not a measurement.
{"material": "amorphous SiO₂/largely crystalline HfO₂ with an oxide layer of 75% Be and 25% Sc", "family": "dipole layers between amorphous silica and largely crystalline hafnia", "design": {"dopant": "Sc", "codopant": "Be", "share": 75}, "added_cations_1e14_per_cm2": {"Be": 5.44, "Sc": 1.81}, "method": "Learned potentials made this structure. NEP89 quenched the two films, and PET-MAD relaxed them, and then, with every mass set to 25 u, melted the middle of the stack at 5000 K, held it at 3200 K for 4.5 ps, cooled it to 1400 K in 9 ps and then to 100 K, and relaxed it. r²SCAN at 500 eV (PAW, Γ point, dipole correction) then relaxed it for up to 12 steps, towards 0.12 eV/Å. Atoms tagged 0 stayed where the potentials put them, and those tagged 2 moved as one body. The undoped stacks' and crystalline oxides' values were calculated beforehand in the DFT code, with the same PAW files. A threshold shift is the vacuum step of a blank, which is the same stack with a layer of HfO₂, less this stack's.", "check_against_measurements": "This method missed its check: for six elements, differences between mean shifts were 0.32 V off, where 0.25 was allowed and predicting no change gives 0.44. That supports a large change's direction, and not its size. The other quantities are unchecked. No measured shift was compared for Be. Measured with Sc alone, in other stacks: −0.05 V for a whole film of its oxide, with fixed charge taken out (Adachi et al., ECS Transactions 11(4), 157, 2007).", "limits": "There is no silicon channel, gate metal or fixed charge, and the layer was put at the interface by hand. The potentials have no explicit long-range electrostatics. PET-MAD's energies favour large dipoles more than r²SCAN's do, so it probably exaggerates differences between layers. The slab's free faces can set its gap. The melt's height is fixed by an assumed volume for each oxide, which the added thickness mostly repeats.", "note": "This is one small glass. Its step scatters from glass to glass by 0.6 to 1.2 V, depending on the layer, so only the mean of many is a prediction. A state's shares are as the DFT code divides it among the atoms, and another division would give other shares.", "zero_of_the_shifts": "The blank only adds HfO₂ to HfO₂, which should shift nothing, yet its vacuum step lies 0.26 ± 0.05 V from that of the stack with no layer, for an unknown cause. So the zero of these shifts is unsure by about that much, and those from the blank were mostly more negative than the measured ones.", "threshold_shift_of_all_cells_V": {"mean": 0.051, "standard_error": 0.065, "cells": 128, "mean_from_the_stack_with_no_layer": 0.316}, "r2SCAN": {"vacuum_step_hafnia_less_silica_eV": -0.561, "slab_gap_eV": 3.646, "highest_filled_state_shares": {"O": 0.95, "Si": 0.0, "Hf": 0.04, "Be": 0.01, "Sc": 0.0}, "lowest_empty_state_shares": {"O": 0.53, "Si": 0.46, "Hf": 0.0, "Be": 0.0, "Sc": 0.0}, "threshold_shift_V": -0.446, "largest_force_left_eV_per_angstrom": 0.069, "dopants": {"Be": {"effective_coordination_number": 3.41, "oxygen_bond_angstrom": 1.594, "share_of_its_oxygens_on_Si": 0.5, "share_of_its_oxygens_on_Hf": 0.7}, "Sc": {"effective_coordination_number": 3.97, "oxygen_bond_angstrom": 2.016, "share_of_its_oxygens_on_Si": 0.67, "share_of_its_oxygens_on_Hf": 0.33}}, "Si_O_Si_bridges": 38, "oxygens_on_one_Si": 19, "O_O_bonds": 0}, "structure_from_the_learned_potentials": {"cell_angstrom": [10.5, 10.5, 28.0], "elements": "O Si O Si O O O O O O Si O Si O O O O Si O Si O O O Si O O Si O O O O Si Si Si O O Si O Si O O O O O O O Si Si Si O Si O Si Si O Si O O O O Si O Si Si O O O O O O Si O O Hf O O Hf Hf Hf Hf O Hf O O Hf O Hf Hf Hf Hf O Hf O O O Hf O O Hf Hf O O O O O O O O O O O Hf Hf O O O O O Hf O Hf Hf O Hf Hf O O O Hf O O O O O O O Hf O O O O O O O O Be Be O Be Sc O Be O O O O O O Sc Be Be", "tags": "01110011101001001010010001100110000011100011000111010000011110111111101121121222211212222111122112211222212212121121222121121112222112111112121111111111111111111", "positions_angstrom": [[3.092, 1.121, 7.658], [8.918, 6.934, 11.746], [5.435, 5.717, 9.726], [5.75, 9.221, 10.799], [2.183, 6.984, 5.866], [3.866, 6.94, 7.907], [1.956, 2.409, 9.339], [10.239, 6.542, 10.772], [3.0, 1.127, 11.843], [9.058, 6.115, 8.576], [2.98, 10.227, 10.993], [5.565, 9.463, 7.499], [1.804, 0.98, 8.623], [0.084, 4.27, 13.978], [3.583, 2.873, 5.844], [0.832, 9.074, 6.505], [9.148, 2.781, 12.482], [8.568, 6.41, 7.065], [1.912, 10.343, 9.746], [7.041, 9.083, 8.061], [3.903, 4.361, 8.141], [0.498, 4.572, 9.083], [1.005, 6.893, 8.178], [4.42, 4.039, 6.626], [9.868, 6.897, 6.176], [5.309, 7.716, 11.391], [7.86, 1.78, 12.348], [9.535, 0.22, 5.497], [8.294, 2.97, 8.126], [10.386, 8.464, 19.355], [4.44, 9.99, 10.28], [8.001, 0.454, 6.03], [0.483, 0.132, 6.232], [3.167, 1.306, 6.053], [6.786, 10.088, 5.292], [8.024, 4.979, 6.443], [1.349, 5.358, 14.16], [10.071, 2.364, 10.042], [10.212, 2.695, 13.716], [7.524, 7.674, 7.307], [7.779, 2.079, 5.851], [0.487, 0.898, 7.678], [6.865, 8.941, 9.631], [6.464, 9.992, 11.966], [7.997, 10.326, 7.559], [5.934, 3.531, 6.833], [3.774, 6.914, 6.263], [8.603, 2.366, 9.551], [2.715, 1.633, 13.374], [1.091, 1.92, 13.497], [7.532, 3.424, 6.775], [5.023, 4.047, 15.777], [3.947, 5.738, 9.014], [5.308, 9.598, 5.902], [4.627, 8.132, 5.551], [0.841, 7.464, 6.654], [4.285, 0.281, 5.485], [3.306, 7.92, 14.417], [2.711, 3.29, 16.967], [1.367, 3.882, 11.444], [1.174, 8.455, 18.366], [4.343, 5.45, 5.799], [0.022, 6.107, 9.226], [5.969, 6.176, 11.19], [7.603, 1.79, 10.616], [9.012, 6.351, 13.244], [7.515, 4.389, 15.036], [2.911, 5.849, 10.264], [3.392, 9.84, 16.89], [1.712, 0.873, 5.42], [0.909, 3.355, 10.04], [8.772, 8.508, 11.815], [3.778, 3.139, 20.702], [6.979, 8.551, 17.077], [5.161, 4.701, 18.499], [8.978, 8.385, 22.656], [1.668, 5.205, 17.206], [10.275, 3.134, 22.284], [2.364, 8.387, 21.183], [5.027, 3.135, 22.286], [6.498, 10.135, 20.894], [9.057, 10.191, 14.956], [2.662, 1.308, 18.995], [9.027, 6.634, 20.698], [9.45, 10.333, 18.701], [8.978, 1.387, 22.656], [10.275, 6.634, 22.284], [10.276, 10.134, 22.285], [7.612, 1.384, 21.18], [3.822, 3.143, 18.61], [5.248, 1.755, 18.497], [6.497, 4.797, 16.976], [7.948, 1.318, 19.067], [9.027, 10.133, 20.699], [3.729, 8.387, 22.659], [9.131, 5.719, 15.101], [8.74, 10.119, 16.926], [3.728, 4.891, 22.66], [2.362, 4.888, 21.184], [4.31, 6.664, 18.537], [5.914, 6.714, 17.021], [0.919, 4.885, 22.706], [3.728, 1.388, 22.659], [8.978, 4.886, 22.657], [1.25, 6.636, 20.895], [9.313, 1.994, 14.936], [9.029, 3.135, 20.698], [6.172, 8.384, 22.704], [10.496, 1.634, 18.46], [6.5, 3.134, 20.895], [8.475, 6.667, 16.76], [5.026, 10.134, 22.285], [2.342, 9.354, 15.278], [2.416, 4.76, 15.172], [6.171, 1.384, 22.707], [7.642, 8.828, 15.115], [1.249, 3.135, 20.897], [1.25, 10.137, 20.896], [7.613, 4.884, 21.181], [7.528, 2.766, 17.106], [2.362, 1.386, 21.184], [9.376, 6.632, 18.62], [0.57, 6.36, 15.164], [7.612, 8.385, 21.181], [4.426, 10.271, 18.454], [0.009, 4.891, 18.646], [6.555, 2.385, 12.991], [3.778, 10.136, 20.7], [5.026, 6.634, 22.284], [6.499, 6.634, 20.894], [3.778, 6.638, 20.7], [7.896, 4.935, 18.881], [6.225, 10.41, 17.374], [0.92, 8.385, 22.708], [5.322, 5.42, 12.477], [0.954, 9.97, 17.754], [9.181, 3.293, 18.445], [9.593, 4.07, 16.49], [2.635, 4.905, 19.056], [0.92, 1.384, 22.708], [3.104, 6.514, 17.06], [6.171, 4.884, 22.706], [5.237, 8.45, 18.671], [3.64, 2.868, 13.935], [2.634, 8.941, 11.867], [8.462, 3.11, 15.806], [1.374, 0.944, 18.246], [2.607, 8.307, 19.073], [3.455, 3.621, 15.507], [3.486, 7.391, 12.625], [0.681, 7.139, 17.555], [7.887, 9.607, 12.266], [8.484, 0.385, 12.965], [2.978, 0.386, 14.338], [0.346, 9.494, 14.932], [7.966, 8.356, 18.877], [7.575, 6.211, 11.107], [2.012, 5.925, 12.792], [5.602, 3.864, 13.818], [6.738, 1.404, 17.927], [2.096, 5.202, 11.405]]}, "structure_after_r2SCAN": {"cell_angstrom": [10.5, 10.5, 28.0], "elements": "O Si O Si O O O O O O Si O Si O O O O Si O Si O O O Si O O Si O O O O Si Si Si O O Si O Si O O O O O O O Si Si Si O Si O Si Si O Si O O O O Si O Si Si O O O O O O Si O O Hf O O Hf Hf Hf Hf O Hf O O Hf O Hf Hf Hf Hf O Hf O O O Hf O O Hf Hf O O O O O O O O O O O Hf Hf O O O O O Hf O Hf Hf O Hf Hf O O O Hf O O O O O O O Hf O O O O O O O O Be Be O Be Sc O Be O O O O O O Sc Be Be", "tags": "01110011101001001010010001100110000011100011000111010000011110111111101121121222211212222111122112211222212212121121222121121112222112111112121111111111111111111", "positions_angstrom": [[3.092, 1.121, 7.658], [8.997, 6.992, 11.716], [5.458, 5.722, 9.704], [5.827, 9.269, 10.811], [2.183, 6.984, 5.866], [3.866, 6.94, 7.907], [1.985, 2.424, 9.307], [10.296, 6.578, 10.741], [3.142, 1.227, 11.789], [9.058, 6.115, 8.576], [3.082, 10.299, 10.983], [5.565, 9.463, 7.499], [1.804, 0.98, 8.623], [0.32, 4.347, 13.952], [3.583, 2.873, 5.844], [0.832, 9.074, 6.505], [9.389, 2.826, 12.444], [8.568, 6.41, 7.065], [1.969, 10.372, 9.764], [7.041, 9.083, 8.061], [3.903, 4.361, 8.141], [0.516, 4.581, 9.063], [1.005, 6.893, 8.178], [4.42, 4.039, 6.626], [9.868, 6.897, 6.176], [5.367, 7.747, 11.321], [8.067, 1.864, 12.368], [9.535, 0.22, 5.497], [8.294, 2.97, 8.126], [10.776, 8.704, 19.29], [4.539, 10.058, 10.262], [8.001, 0.454, 6.03], [0.483, 0.132, 6.232], [3.167, 1.306, 6.053], [6.786, 10.088, 5.292], [8.024, 4.979, 6.443], [1.571, 5.426, 14.136], [10.121, 2.375, 9.99], [10.449, 2.779, 13.684], [7.524, 7.674, 7.307], [7.779, 2.079, 5.851], [0.487, 0.898, 7.678], [6.93, 8.987, 9.634], [6.523, 9.981, 12.025], [7.997, 10.326, 7.559], [5.934, 3.531, 6.833], [3.774, 6.914, 6.263], [8.643, 2.388, 9.546], [2.951, 1.713, 13.342], [1.33, 1.992, 13.53], [7.532, 3.424, 6.775], [5.268, 4.17, 15.773], [3.947, 5.738, 9.014], [5.308, 9.598, 5.902], [4.627, 8.132, 5.551], [0.841, 7.464, 6.654], [4.285, 0.281, 5.485], [3.548, 7.988, 14.376], [2.969, 3.463, 16.919], [1.425, 3.91, 11.416], [1.552, 8.713, 18.292], [4.343, 5.45, 5.799], [0.028, 6.108, 9.213], [6.034, 6.215, 11.145], [7.69, 1.858, 10.671], [9.198, 6.416, 13.198], [7.727, 4.539, 14.97], [2.919, 5.875, 10.238], [3.748, 10.02, 16.805], [1.712, 0.873, 5.42], [0.951, 3.372, 10.02], [8.834, 8.563, 11.771], [4.188, 3.379, 20.614], [7.317, 8.751, 17.033], [5.511, 4.903, 18.454], [9.388, 8.626, 22.568], [2.032, 5.455, 17.115], [10.685, 3.374, 22.196], [2.774, 8.627, 21.096], [5.437, 3.375, 22.198], [6.908, 10.375, 20.806], [9.361, 10.301, 14.886], [3.018, 1.527, 18.916], [9.437, 6.874, 20.611], [9.82, 10.559, 18.608], [9.388, 1.628, 22.568], [10.685, 6.874, 22.196], [10.686, 10.374, 22.197], [8.022, 1.625, 21.093], [4.156, 3.354, 18.523], [5.586, 1.973, 18.425], [6.795, 4.966, 16.928], [8.319, 1.538, 18.972], [9.437, 10.374, 20.611], [4.139, 8.628, 22.572], [9.364, 5.85, 15.068], [9.092, 10.238, 16.854], [4.138, 5.132, 22.572], [2.772, 5.128, 21.097], [4.668, 6.872, 18.451], [6.26, 6.888, 16.954], [1.329, 5.125, 22.619], [4.138, 1.628, 22.571], [9.388, 5.126, 22.569], [1.66, 6.877, 20.808], [9.521, 2.099, 14.888], [9.439, 3.375, 20.61], [6.582, 8.624, 22.616], [10.85, 1.879, 18.355], [6.91, 3.374, 20.808], [8.82, 6.875, 16.704], [5.436, 10.374, 22.198], [2.645, 9.452, 15.249], [2.723, 4.909, 15.09], [6.581, 1.625, 22.619], [7.932, 8.968, 15.034], [1.659, 3.375, 20.809], [1.66, 10.377, 20.808], [8.023, 5.125, 21.093], [7.779, 2.942, 17.054], [2.772, 1.626, 21.097], [9.758, 6.873, 18.536], [0.822, 6.422, 15.166], [8.022, 8.626, 21.093], [4.778, 10.482, 18.367], [0.365, 5.121, 18.461], [6.802, 2.487, 13.063], [4.188, 10.376, 20.613], [5.436, 6.874, 22.197], [6.909, 6.874, 20.806], [4.188, 6.878, 20.612], [8.27, 5.159, 18.814], [6.582, 10.628, 17.304], [1.33, 8.625, 22.62], [5.408, 5.478, 12.446], [1.32, 10.224, 17.672], [9.5, 3.501, 18.345], [9.779, 4.213, 16.395], [3.014, 5.162, 18.96], [1.33, 1.624, 22.62], [3.48, 6.744, 16.952], [6.581, 5.124, 22.618], [5.612, 8.663, 18.566], [3.866, 2.951, 13.908], [2.76, 9.026, 11.878], [8.665, 3.25, 15.736], [1.731, 1.21, 18.144], [2.99, 8.553, 18.986], [3.709, 3.74, 15.474], [3.618, 7.444, 12.59], [1.068, 7.414, 17.454], [7.963, 9.641, 12.312], [8.64, 0.433, 12.917], [3.277, 0.444, 14.25], [0.652, 9.601, 14.864], [8.344, 8.571, 18.815], [7.642, 6.252, 11.101], [2.137, 5.994, 12.74], [5.818, 3.976, 13.824], [7.066, 1.62, 17.853], [2.142, 5.238, 11.387]]}, "run_times": ["melt and quench of 2 cells with the learned potential PET-MAD, 64 runs (161 atoms): 1,920 to 4,810 s each on 4 vCPUs (AMD EPYC, Intel Xeon).", "r²SCAN relaxation, 128 runs (161 atoms): 111 to 1,269 s each on 16 vCPUs (AMD EPYC, Intel Xeon).", "HSE06 single point, 4 runs (161 atoms): 605 to 812 s each on 16 vCPUs (AMD EPYC, Intel Xeon)."]}